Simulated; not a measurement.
{"material": "amorphous B₅₆La₃₇Si₇ oxynitride with 30% N", "nominal_atomic_percent": {"B": 23.99, "La": 15.85, "N": 17.15, "O": 40.02, "Si": 3.0}, "how_its_cells_were_made": "The learned potential PET-MAD-S 1.6 cooled 6 melts of about 98 atoms (starting temperature 3700 to 4400 K) at 100 to 120 K/ps, with its pressure corrected to DFT's, to 45% of their starting temperature, and then to 300 K in a few ps. VASP, in r²SCAN+rVV10 without spin, then relaxed each glass's atoms and volume at 0 K. Springs kept the hot anions from pairing. So fast a quench leaves more disorder than a real glass has, and the composition may really crystallise or unmix.", "caution": "Some of these results are doubtful; see the notes after them.", "cell": "Number 1 of 6. One cell's values scatter about the glass's.", "atoms_in_the_cell": {"B": 23, "La": 16, "N": 17, "O": 39, "Si": 3}, "structure": {"method": "A learned potential's quench, last relaxed in r²SCAN+rVV10 by our DFT code.", "cubic_cell_side_angstrom": 10.873, "positions_angstrom": {"B": [[2.97, 4.35, 7.48], [4.18, 8.29, 8.16], [7.78, 1.69, 4.75], [9.27, 0.81, 8.01], [3.09, 0.79, 7.93], [0.9, 4.25, 1.14], [6.99, 4.28, 2.04], [3.58, 7.1, 1.02], [3.6, 9.83, 3.76], [10.5, 2.88, 7.17], [0.52, 9.7, 10.36], [0.96, 4.69, 6.27], [9.64, 5.29, 0.1], [8.05, 1.06, 10.42], [8.9, 7.54, 2.97], [7.68, 2.15, 1.39], [3.8, 0.98, 2.33], [0.9, 8.84, 8.28], [4.98, 3.21, 8.65], [9.54, 4.15, 2.39], [0.99, 9.98, 4.16], [0.81, 0.21, 1.74], [3.28, 5.39, 4.4]], "La": [[1.85, 6.24, 9.66], [9.13, 7.42, 9.1], [4.93, 2.42, 5.51], [2.0, 7.54, 6.05], [6.41, 10.82, 8.42], [0.75, 6.86, 2.77], [7.72, 3.82, 8.72], [1.39, 2.48, 3.95], [10.86, 1.99, 10.48], [6.02, 6.51, 10.4], [5.83, 7.13, 3.42], [8.96, 4.78, 5.23], [8.39, 9.61, 1.18], [3.37, 9.91, 0.05], [9.16, 9.45, 5.24], [4.13, 3.55, 1.22]], "N": [[3.27, 6.66, 4.07], [7.79, 8.41, 3.24], [1.87, 5.09, 7.31], [9.65, 3.89, 7.61], [2.39, 1.06, 6.85], [8.32, 5.31, 10.46], [0.97, 10.74, 0.36], [7.31, 2.81, 5.28], [10.53, 1.42, 7.48], [3.76, 1.93, 3.35], [8.69, 1.49, 0.81], [0.42, 0.24, 4.96], [8.69, 1.44, 9.19], [4.05, 3.66, 7.66], [1.54, 9.11, 9.51], [10.27, 4.4, 1.16], [6.66, 2.92, 1.75]], "O": [[5.48, 0.14, 6.17], [1.68, 4.48, 2.23], [0.44, 8.62, 4.51], [6.72, 6.04, 5.4], [2.49, 9.72, 4.48], [3.74, 10.41, 2.53], [0.58, 3.31, 6.15], [2.33, 7.64, 1.06], [0.72, 9.73, 7.22], [8.68, 10.59, 7.42], [4.76, 9.26, 4.32], [8.67, 7.42, 6.63], [7.45, 8.28, 10.47], [3.84, 1.23, 0.96], [9.68, 7.73, 1.81], [8.14, 0.56, 4.26], [9.44, 6.67, 3.87], [6.79, 6.41, 8.07], [0.68, 1.55, 1.97], [10.05, 9.42, 10.21], [4.71, 7.85, 1.28], [3.82, 0.54, 8.94], [3.29, 4.17, 4.79], [6.41, 8.54, 6.27], [0.81, 10.09, 2.7], [6.94, 0.27, 10.6], [0.51, 7.56, 7.96], [3.96, 8.96, 6.89], [8.23, 4.66, 2.54], [3.73, 5.88, 0.38], [0.58, 5.56, 5.32], [5.2, 3.84, 9.85], [4.93, 8.86, 9.12], [10.62, 6.18, 10.49], [5.89, 2.26, 8.18], [10.1, 3.61, 3.49], [1.49, 3.87, 10.82], [6.0, 5.23, 1.93], [3.56, 7.11, 8.24]], "Si": [[7.1, 7.04, 6.61], [0.83, 0.42, 6.58], [5.13, 9.5, 5.89]]}}, "density": {"method": "The volume that VASP's r²SCAN+rVV10 gave after the learned potential's quench.", "known_error": "It was 4% from the measured density (root mean square) in 45 oxide glasses and dense films.", "g_per_cm3": 4.41}, "thermal_conductivity": {"method": "Calculated by the harmonic theory of Allen and Feldman, in r²SCAN+rVV10 without spin, by our plane-wave PAW DFT code. That relaxed the cell's atoms again at its volume, to 0.003 eV/Å, and found its force constants by perturbation theory, at 500 eV and Γ. They were interpolated to 4×4×4 wavevectors, with the long-ranged forces of the Born charges. A mode's diffusivity sums its couplings to the others by the heat flux, and we gave that sum's delta function a Gaussian's standard deviation of 1.3 meV, which is four spacings of the lower half of the modes. The modes have Bose–Einstein statistics, and the structure is frozen at every temperature. Anharmonicity, the long free paths of sound waves, any electrons' heat and a film's interfaces are left out.", "known_error": "It usually reads low, and it failed its check on films. For about 55 bulk oxide glasses at room temperature, it gave a median 0.8 of the measured value, and 0.65 to 1.1 for eight in ten. About a quarter of those were measured as diffusivities, which we multiplied by our own heat capacities. For 19 oxide and nitride films the median was 0.8 too, but that range was 0.5 to 1.6, and it predicted the changes between one laboratory's films no better than assuming none. In–Zn and In–Ga–Zn oxides read 0.45 to 0.75, and no oxide of Hf or Zr could be checked. Other temperatures are nearly unchecked, and the cold values can be much lower still, as Si₃N₄'s was at 100 K.", "cautions": ["Some of these results are doubtful; see the notes after them."], "at_300_k_w_per_m_k": 0.532, "along_x_y_and_z_at_300_k_w_per_m_k": [0.542, 0.506, 0.547], "by_temperature_w_per_m_k": {"100 K": 0.334, "150 K": 0.42, "200 K": 0.472, "250 K": 0.507, "300 K": 0.532, "400 K": 0.565, "500 K": 0.587, "600 K": 0.602}, "notes_on_the_results": {"cautions": ["In this cell, some interpolated modes away from Γ are imaginary, and are left out."]}}, "dielectric_response": {"method": "Perturbation theory in r²SCAN+rVV10 by our DFT code, on a shifted 2×2×2 mesh, with the ions' part from the harmonic modes at Γ. One soft mode can dominate that part in a cell.", "known_error": "These weren't themselves checked against measurements. In 356 oxide cells both constants were a median 2% above those of a method in VASP, whose static constant erred by about 25% against measured oxides. That one was 1.6 to 1.8 times too high for five of nine films with much La or Zr, and only 0.4 to 0.6 of the four highest measured constants, those of Nb₂O₅, SrTa₂O₆, LaLuO₃ and a bismuth borate.", "electronic_dielectric_constant": 3.72, "static_dielectric_constant": 16.4, "mean_born_charges_e": {"B": 1.99, "La": 4.07, "N": -2.38, "O": -2.06, "Si": 3.33}}, "notes_on_the_results": {"caution": ["In this cell, as last relaxed in r²SCAN+rVV10 by our DFT code, boron has only two neighbours within 2 Å at 5 of 23 sites. The learned potential's fast quench often leaves such atoms, which a real glass needn't have. In r²SCAN+rVV10, cells with them typically have a harmonic mode at 1,800 to 2,100 cm⁻¹, which cells without them lack."]}, "run_times": ["r²SCAN+rVV10 relaxation, perturbation theory with a field and Allen–Feldman sums in our DFT code (98 atoms): 461 s on 16 vCPUs (AMD EPYC)."]}